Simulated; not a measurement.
{"formula": "SrCu2In", "space_group": "R-3m", "property": "optical response and colour of a metal", "method": {"name": "r²SCAN", "program": "dft", "known_error": "In our tests on 21 metals, its reflectance near 633 nm missed the measured one by 4 percentage points in the median, but by 19 to 28 in copper, TiN and AuAl₂, and in an earlier test by 38 in VN."}, "notes": ["The spectrum is that of independent particles, without local fields or spin–orbit coupling. The free electrons' damping isn't calculated, but taken as 0.1 eV. The transitions between bands are smeared by 0.1 eV, and their lifetimes, which would smooth peaks and dips, are left out.", "A reflectance is a flat surface's at normal incidence, and the colour is that of its mirror reflection in daylight. They and ε are means over polarisations. The film is free-standing and has that mean ε, and the sunlight is AM1.5G. The sphere is far smaller than the wavelength, and a value for a range is a mean over photon energy.", "r²SCAN puts the filled d bands of Cu too high, so any transitions from them begin too low, in a true metal by some tenths of an eV.", "The lowest plasmon is taken as the first energy at which ε₁ rises through zero with an ε₂ under 2, or under 5 if that zero is sharp. The strongest peak of energy loss can lie far higher. Over 8 eV ε₁ often grazes zero, so the plasmon can be many eV wide, and another zero could have counted. Its energy hasn't been tested against measurement."], "values": {"unscreened_plasma_energy_of_free_electrons_eV": 5.71, "least_unscreened_plasma_energy_over_polarisations_eV": 2.73, "polarisation_of_plasmon_and_onset": "across c", "lowest_plasmon_eV": 10.75, "interband_onset_eV": null, "reflectance_percent": {"450 nm": 49, "550 nm": 53, "633 nm": 66, "650 nm": 68}, "permittivity_at_633_nm": {"ε1": -7.8, "ε2": 6.4}, "interband_ε2": {"0.5 eV": 18, "0.75 eV": 15, "1 eV": 16, "1.25 eV": 20, "1.5 eV": 12, "2 eV": 5.7, "3 eV": 4.0, "5 eV": 4.0}, "plasmonic_quality_−ε1/ε2_at_633_nm": 1.2, "colour_CIELAB": {"L*": 79, "a*": 5, "b*": 8, "C*": 10}, "sunlight_absorbed_by_an_opaque_piece_percent": 35, "daylight_through_a_10_nm_film_percent": 51, "width_of_hyperbolic_range_eV": 0.3, "absorption_of_a_small_sphere_in_water_um2_per_um3": {"400 to 700 nm": 39, "700 to 1350 nm": 4.5}, "mean_interband_ε2_from_800_to_2500_nm": 16}, "structure": {"cell": {"a": 4.479, "c": 15.998}, "sites": [["Sr", "3a", 0, 0, 0], ["Cu", "6c", 0, 0, 0.1894], ["In", "3b", 0, 0, 0.5]], "relaxed_in": "r²SCAN", "starting_structure": "a calculated one from the Alexandria database"}, "ground_state": {"method": "r²SCAN", "program": "dft", "energy_above_hull_meV_per_atom": 72, "magnetic_order": "none"}, "notes_on_the_results": {"notes": ["The free electrons' plasma energy is 5.71 eV (6.7 across c and 2.7 along c). The plasmon is given for light polarised across c, where the crystal conducts best. That polarisation's ε₁ first rises through zero at 3.13 eV, but with an ε₂ of 3.7 that is too damped to count as a plasmon. With such a loss a zero counts only if its width is under a fifth of its energy, and this one's width is 0.74 eV. The lowest zero that is sharp, or has little loss, is the plasmon at 10.75 eV.", "Up to 8 eV, the mean ε₂ of the transitions between bands has local peaks of 21 at 1.2 eV and 8.1 at 3.9 eV. For light polarised across c, the ε₂ of the transitions between bands is already over 1 at 0.3 eV, the lowest energy that is looked at, so no onset is given. A clear window, in which it stays under 1 just above the plasmon, is looked for only where the plasmon lies under 5 eV.", "At 633 nm, by axis, ε is −10 + 5.7i across c and −2.7 + 7.6i along c. Depending on the polarisation, it reflects 76% across c and 47% along c, a contrast of 29 points.", "Between 0.5 and 5 eV, a small sphere of it in water absorbs with its most prominent peak at 2.84 eV, where its cross-section for each volume is 68 μm² per μm³ and ε is −3.0 + 3.4i for the polarisation that absorbs most. By 5 eV that cross-section has risen further, to 124. The sphere's plasmon needs ε₁ near −3.5 and a small ε₂.", "From 0.75 eV to 1.05 eV the crystal is hyperbolic: ε₁ is negative for one polarisation and positive for another, and in both larger in size than ε₂. The loss matters least at 0.88 eV, where ε is −55 + 25i across c and 17 + 11i along c. Its lower end is set by the positive ε₁, and just beyond it ε is 8.2 + 8.5i along c. Its upper end is set by the positive ε₁, and just beyond it ε is 24 + 25i along c."]}, "run_times": {"this_property": ["r²SCAN single point with independent-particle optics (4 atoms, 700 k-points, 175-point k-mesh for the optics, 64 bands, k·p interpolation between the k-points): 21 s on 4 vCPUs (AMD EPYC)."]}}